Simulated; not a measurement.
{"formula": "C12H4F4I2N2", "space_group": "P-1", "property": "Bader charges", "method": {"name": "r²SCAN+rVV10, with Bader's analysis of the density", "program": "our DFT code", "known_error": "In our tests on over 100 crystals, our DFT code's and VASP's mean charges of an element differed by 0.01 e in the median, and by about 0.3 e at most, in perchlorates, where our DFT code's match a calculation with all the electrons."}, "notes": ["Sites are numbered by element in the order of the structure's list, and are given only where an element's atoms differ by 0.05 e or more.", "A Bader charge is not an oxidation state: in a salt it's usually smaller, and in an alloy it also counts how the atoms share the space.", "Our own script averages the atoms' charges, and gives any maximum of the density on a bond between two like atoms of a non-metal or metalloid to those atoms.", "The values leave out spin–orbit coupling.", "The remaining notes are on the crystal's structure and ground state.", "In a crystal of molecules, the gap in r²SCAN+rVV10 was typically 35 to 45% narrower than by G₀W₀ in our tests."], "structure": {"cell": {"a": 4.268, "b": 6.094, "c": 25.533, "alpha": 87.23, "beta": 87.86, "gamma": 81.15}, "sites": [["C", "2i", 0.0069, 0.1337, 0.1818], ["C", "2i", 0.0279, 0.8687, 0.249], ["C", "2i", 0.0613, 0.0659, 0.4487], ["C", "2i", 0.0933, 0.1172, 0.5416], ["C", "2i", 0.1544, 0.1805, 0.4896], ["C", "2i", 0.1717, 0.2667, 0.2095], ["C", "2i", 0.196, 0.9876, 0.2801], ["C", "2i", 0.268, 0.1911, 0.2597], ["C", "2i", 0.3525, 0.3138, 0.0038], ["C", "2i", 0.4074, 0.4076, 0.9543], ["C", "2i", 0.4376, 0.324, 0.2892], ["C", "2i", 0.4455, 0.4042, 0.0484], ["H", "2i", 0.0386, 0.2883, 0.7362], ["H", "2i", 0.071, 0.8147, 0.8575], ["H", "2i", 0.2255, 0.4231, 0.1922], ["H", "2i", 0.2661, 0.9248, 0.3189], ["N", "2i", 0.0644, 0.061, 0.7991], ["N", "2i", 0.4247, 0.5629, 0.6884], ["I", "2i", 0.2215, 0.2985, 0.602], ["I", "2i", 0.2798, 0.2701, 0.8861], ["F", "2i", 0.1254, 0.135, 0.3996], ["F", "2i", 0.2059, 0.1355, 0.0096], ["F", "2i", 0.308, 0.3523, 0.4782], ["F", "2i", 0.3889, 0.3047, 0.0949]], "relaxed_in": "r²SCAN+rVV10", "starting_structure": "a measured one from the Crystallography Open Database"}, "values": {"mean_charges_e": {"C": 0.36, "H": 0.1, "N": -1.28, "I": 0.29, "F": -0.68}, "charges_of_unlike_sites_e": {"C1": 0.58, "C2": 0.56, "C3": 0.62, "C4": -0.17, "C5": 0.63, "C6": 0.0, "C7": 0.01, "C8": 0.08, "C9": 0.62, "C10": -0.16, "C11": 0.95, "C12": 0.59}, "mean_basin_volumes_Å3": {"C": 9.7, "H": 6.2, "N": 19.0, "I": 41.8, "F": 15.3}}, "ground_state": {"method": "r²SCAN+rVV10", "program": "our DFT code", "energy_above_hull_meV_per_atom": 383, "magnetic_order": "none"}, "notes_on_the_results": {"notes": ["The remaining notes are on the crystal's structure and ground state.", "Its volume ends 6% smaller than in the measured structure from which it began. The calculation leaves out thermal and zero-point expansion."]}, "run_times": {"this_property": ["Our DFT code, r²SCAN+rVV10 single point with Bader charges (48 atoms, 60 k-points): 76 s on 16 vCPUs (Intel Xeon)."]}}